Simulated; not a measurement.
{"formula": "NbMnGa", "space_group": "Imma", "property": "magnetocrystalline anisotropy and orbital moments", "method": {"name": "r²SCAN with spin–orbit coupling, in the projected form, by second variation, summed by tetrahedra, without the spins' canting", "program": "dft", "known_error": "On 20 ferromagnetic metals in our tests, given their measured structures and orders, it had the measured easy direction for 16 and the anisotropy constant within a factor of two for 10, but another order can reverse its sign. r²SCAN has no unique form for spins that can tilt. On 60 random magnets with small cells, in the DFT code but with smearing, older PAW data and coarser k-meshes, the spin–orbit part in its multicollinear form, which we trust less, differed from the projected form's by a median of 21%, and had the other sign for 6."}, "notes": ["The anisotropy is for 0 K, and includes the dipolar energy. We haven't tested the orbital moments against measurements.", "The remaining notes are on the crystal's structure and ground state.", "r²SCAN can give a metal moments that are too large, or that the real one lacks, and can choose the wrong order.", "r²SCAN's large moments on Mn made several metals' volumes over 5% too large in our tests."], "values": {"anisotropy_constant_MJ_per_m3": 0.64, "anisotropy_energy_meV_per_magnetic_atom": 0.18, "easy_axis": "b", "hard_axis": "a", "direction_is_clear_of_the_k_point_error": true, "orbital_moments_μB": {"spins along b": {"Mn": 0.002}, "spins along c": {"Mn": 0.002}}}, "structure": {"cell": {"a": 4.944, "b": 5.153, "c": 7.136}, "sites": [["Nb", "4e", 0, 0.25, 0.631], ["Mn", "4c", 0.25, 0.25, 0.25], ["Ga", "4a", 0, 0, 0]], "relaxed_in": "r²SCAN", "starting_structure": "a calculated one from the Alexandria database"}, "ground_state": {"method": "r²SCAN", "program": "dft", "energy_above_hull_meV_per_atom": 15, "magnetic_order": "antiferromagnetic"}, "notes_on_the_results": {"notes": ["In the calculated order, spins are opposed in all of the Mn–Mn pairs at 2.47 Å. The real crystal's pattern can be another.", "Spin–orbit coupling is added to the collinear state by second variation. In r²SCAN the spin moments within atomic spheres are Mn ±3.21 μB.", "The easiest direction is b. Spins along c cost 0.181 meV per magnetic atom more, and along a, the hardest, 0.467. The barrier between the first two is K = 0.64 MJ/m³, to within about 0.02 from the k-points and how they are summed.", "In meV per magnetic atom, the energy along c less that along b is made of +0.179 from spin–orbit coupling in second variation with smearing, +0.003 from removing the smearing and −0.001 from the dipolar fields between the atoms (without a sample's shape). Half the change in each element's spin–orbit energy is Nb +0.172, Mn −0.003, Ga +0.017. That splits what two elements cause together equally between them, and would add up to the first part if second order were exact.", "Orbital moments are means over a site's atoms, projected on orthogonalised (Löwdin) atomic orbitals, in second variation, and positive where parallel to the atom's spin.", "The dipolar part is summed over the spin density of the run without spin–orbit coupling. It leaves out each atom's field on itself, taking an atom to be all the points that lie nearest to it.", "In its projected form, r²SCAN sees the spin density only along the direction that is being tested, so a tilt of the spins away from that direction has no exchange field. Symmetry lets the spins cant when they lie along some of these directions. The projected form leaves out the energy of that canting, which can exceed the whole anisotropy, and reverse its sign.", "The finest k-mesh has 1,728 points. The directions' energies are summed on it by tetrahedra, which have no smearing but converge more slowly with the k-mesh. The density, the spin and orbital moments and the elements' shares have a Gaussian smearing of 0.1 eV. The PAW data and the cutoff, of 528 eV, are the defaults of the DFT code."]}, "run_times": {"this_property": ["r²SCAN single point (12 atoms, 216 k-points, spin-polarised): 43 s on 4 vCPUs (Intel Xeon).", "NumPy and SciPy, dipolar sum over the spin density: 8 s on 4 vCPUs (Intel Xeon).", "r²SCAN single point with force-theorem magnetic anisotropy, continued from the converged state (12 atoms, 216 k-points, 1,728-point k-mesh for the non-self-consistent bands, spin-polarised): 6.8 min on 4 vCPUs (Intel Xeon).", "Together these used 31 vCPU-minutes."]}}